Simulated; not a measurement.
{"formula": "HgZn3Te4", "space_group": "Pmn2_1", "property": "point defect", "of": {"defect": "interstitial Te"}, "method": {"name": "HSE06 supercell at one k-point, with the atoms held where r²SCAN+rVV10 left them after a search in PBEsol, and corrected for its size", "program": "VASP 6.6.1, with our DFT code for the band gap and the permittivities, and pydefect 0.10.1 for the correction", "known_error": "This sort of defect wasn't checked systematically, but donors' levels deeper than 0.1 eV were 0.3 eV from measured ones on average, and anion vacancies' 0.5 eV."}, "notes": ["Charges from +2 to −2 were calculated, in a supercell of 48 atoms whose images lie 10.4 Å apart. There, at one mean-value k-point, away from Γ, VASP relaxed 16 defect structures with PBEsol, and then, with r²SCAN+rVV10, the best at each charge that the defect held. A relaxation stops, often at its first step in the second functional, once it is predicted to gain under 4 meV more in the first or 8 meV in the second, and that gain is counted. One that runs out of steps may have up to 50 meV left. The size correction (after Kumagai and Oba) uses a static permittivity of 11.6 to 12.3 by axis.", "Each charge's spin was chosen at a k-point that splits degenerate levels, and in PBEsol unless another came close there, so a higher one may be the true one. Only its likeliest places were calculated, so a lower one may have been missed. Only the nearest neighbours are listed, so longer bonds may be left out.", "The remaining notes are on the crystal's structure and ground state.", "Without spin–orbit coupling, a narrow gap in r²SCAN+rVV10 of a compound of Sb, Te, Hg or Tl can be too wide as well as too narrow.", "With spin–orbit coupling a gap in r²SCAN+rVV10 is usually too narrow, so it needn't be nearer the real one than the gap without."], "caution": "Some of these results are doubtful; see the notes after them.", "structure": {"cell": {"a": 8.719, "b": 7.549, "c": 7.193}, "sites": [["Hg", "2a", 0, 0.1658, 0], ["Zn", "2a", 0, 0.8273, 0.4953], ["Zn", "4b", 0.2496, 0.335, 0.4935], ["Te", "2a", 0, 0.1617, 0.3906], ["Te", "2a", 0, 0.8155, 0.8617], ["Te", "4b", 0.2388, 0.6594, 0.3604]], "relaxed_in": "r²SCAN+rVV10", "starting_structure": "a calculated one from the Alexandria database"}, "values": {"host_band_gap_eV": 1.64, "stable_charges": [2, 1, 0], "transition_levels": [{"charges": "+2/+1", "above_valence_band_eV": 0.1, "below_conduction_band_eV": 1.55}, {"charges": "+1/0", "above_valence_band_eV": 0.37, "below_conduction_band_eV": 1.27}]}, "ground_state": {"method": "r²SCAN+rVV10", "program": "our DFT code", "energy_above_hull_meV_per_atom": 9, "magnetic_order": "none"}, "notes_on_the_results": {"notes": ["VASP then ran HSE06 on four of the defect's structures and on the perfect cell, with the atoms held. Those are the states that were stable in r²SCAN or might become so, and the hybrid hasn't tested any other charge. The valence-band top is the perfect cell's highest level, moved by r²SCAN's step from its k-point to the true top, and the gap of 1.6 eV is HSE06's by our DFT code. These values leave out spin–orbit coupling, which narrows the ground state's gap by 0.25 eV.", "As the Fermi level rises through the gap, the defect's charge goes from +2 to +1, then 0. (+2/+1) lies 0.10 eV above the valence-band top and 1.55 eV below the conduction-band bottom. (+1/0) lies 0.37 eV above the valence-band top and 1.27 eV below the conduction-band bottom. No negative state was found to be stable in the gap.", "Counting from the valence-band top, the study from r²SCAN+rVV10's energies, in the same gap, has (+2/+1) at 0.04 eV; (+1/0) at 0.35 eV.", "At a charge of 0, it has 2 Zn at 2.56 to 2.63 Å and 1 Te at 2.73 Å, and one Te atom has moved 1.5 Å away from it. At a charge of +1, with one unpaired electron and 51% of the atoms' spin on one Te, it has 1 Zn at 2.57 Å and 1 Te at 2.71 Å, and one Te atom has moved 1.3 Å away from it. At a charge of +2, it has 1 Zn at 2.66 Å and 2 Te at 2.75 to 2.92 Å, and one Te atom has moved 1.2 Å off its site.", "That near the valence-band top, and at so high a charge, (+2/+1) may not lie in the gap at all, given the error of the correction for the cell's size."]}, "run_times": {"this_property": ["Our DFT code, r²SCAN single point, 2 runs (16 atoms): 12 s (24 k-points) and 52 s (96 k-points) on 4 vCPUs.", "Our DFT code, r²SCAN single point with band energies (16 atoms, 24 k-points, bands at 54 k-points): 18 s on 16 vCPUs (AMD EPYC).", "Our DFT code, r²SCAN single point with band energies, 2 runs (16 atoms): 21 s (54 k-points, bands at 4 k-points) and 34 s (24 k-points, bands at 9 k-points) on 4 vCPUs.", "Our DFT code, HSE06 single point with band energies (16 atoms, 36 k-points, bands at 2 k-points): 2.8 min on 32 vCPUs (AMD EPYC).", "Our DFT code, r²SCAN DFPT Γ-point phonons, permittivity and Born charges with their ground state (16 atoms, 48 k-points, 180-point k-mesh for the density and further k-points of its own for the field's response): 13 min on 16 vCPUs (Intel Xeon).", "pydefect, finite-size charge corrections, 18 runs: 2 to 3 s each on 4 vCPUs (AMD EPYC), summing to 45 s.", "Its runs, timed or not, include those on the perfect crystal, and the semilocal search for the defect's structures."]}}